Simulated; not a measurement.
{"formula": "Li4Ce3AgSe8", "space_group": "R-3m", "property": "magnetic ground state among collinear orders", "method": {"name": "r²SCAN", "program": "dft", "known_error": "On compounds of Ce, Yb and the actinides in our tests, it told rightly whether a magnet has a net moment or is an antiferromagnet in 29 of 41, and gave moments to 30 of 43 that have no magnetic order. Its competing phases and elements may have used any of our builds. Put on one zero, their energies agreed within 0.13 meV per atom in nine of ten, but about one magnetic run in fifty ended in another state."}, "notes": ["The moments are spins alone, and a site's is that within a sphere whose radius is about 0.4 of its atom's shortest bond.", "A label such as Se2 counts that element's sites, in the structure's order.", "The polarisation is averaged over about 0.1 eV.", "r²SCAN leaves the 4f electron of trivalent Ce at the Fermi level, which can make an insulator a metal. A partly filled 4f shell has several states in r²SCAN, and a calculation can end in one that is up to 0.1 eV per atom above the lowest.", "r²SCAN can give a metal moments that are too large, or that the real one lacks, and can choose the wrong order.", "The moment on Ce is the spin alone, without the orbital moment, which opposes the spin and is usually larger."], "caution": "Some of these results are doubtful; see the notes after them.", "structure": {"cell": {"a": 8.232, "c": 19.405}, "sites": [["Li", "3a", 0, 0, 0], ["Li", "9e", 0.5, 0, 0], ["Ag", "3b", 0, 0, 0.5], ["Ce", "9d", 0.5, 0, 0.5], ["Se", "6c", 0, 0, 0.2539], ["Se", "18h", 0.1649, 0.8351, 0.082]], "relaxed_in": "r²SCAN", "starting_structure": "a calculated one from the Alexandria database"}, "values": {"magnetic_order": "ferromagnetic", "kind_of_order_is_decided_in_this_method": false, "net_moment_μB_per_formula_unit": 1.17, "magnetisation_T": 0.036, "site_moments_μB": {"Ce": 0.49, "Se2": -0.04}, "spin_polarisation_at_fermi_level_percent": 89, "list_of_orders": [{"order": "spins opposed in 2/3 of the Ce–Ce pairs at 4.11 Å, 1/3 at 6.89 Å and 1/3 at 7.12 Å", "energy_meV_per_magnetic_atom": -7.0}, {"order": "spins opposed in 2/3 of the Ce–Ce pairs at 4.11 Å, 2/3 at 6.89 Å and 1/3 at 7.12 Å", "energy_meV_per_magnetic_atom": -6.9}, {"order": "spins opposed in 2/3 of the Ce–Ce pairs at 4.11 Å, 2/3 at 6.89 Å and 2/3 at 7.12 Å", "energy_meV_per_magnetic_atom": -6.9}, {"order": "spins opposed in 2/3 of the Ce–Ce pairs at 4.11 Å, 1/3 at 6.89 Å and 2/3 at 7.12 Å", "energy_meV_per_magnetic_atom": -6.8}, {"order": "parallel spins", "energy_meV_per_magnetic_atom": 0}]}, "ground_state": {"method": "r²SCAN", "program": "dft", "energy_above_hull_meV_per_atom": 52}, "notes_on_the_results": {"notes": ["By their coarse meshes of k-points, the list's energies can be several meV off.", "The magnetic order is undecided, since the lowest states are too close to rank with confidence. One of them has opposed spins and no net moment, and the values are for another.", "This is the lowest state found from seven collinear starts. The list's distances and energies, per Ce, are from rougher runs with fewer k-points, on the structure to which parallel spins first relaxed. With the two compared states relaxed and with the full k-points, the best other state (spins opposed in 2/3 of the pairs at 4.11 Å, 1/3 at 6.89 Å and 2/3 at 7.12 Å) lies 1.5 meV per Ce higher. The list leaves out further states, from −0.1 up.", "Parallel spins gain 9.8 meV per Ce in another structure, to which an opposed order led, and the comparison allows for that. Much of that gain may come from another filling of the f orbitals, and not from the atoms' moves.", "It isn't a half-metal: the minority spin has a gap of 0.65 eV, but the bands that touch have opposite spins."]}}